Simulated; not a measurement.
{"material": "amorphous SiO₂/largely crystalline HfO₂ with an oxide layer of 50% Gd and 50% Ge", "family": "dipole layers between amorphous silica and largely crystalline hafnia", "design": {"dopant": "Ge", "codopant": "Gd", "share": 50}, "added_cations_1e14_per_cm2": {"Gd": 3.63, "Ge": 3.63}, "method": "Learned potentials made this structure. NEP89 quenched the two films, and PET-MAD relaxed them, and then, with every mass set to 25 u, melted the middle of the stack at 5000 K, held it at 3200 K for 4.5 ps, cooled it to 1400 K in 9 ps and then to 100 K, and relaxed it. r²SCAN in VASP at 420 eV (PAW, Γ point, dipole correction) then relaxed it for up to 12 steps, towards 0.12 eV/Å. Atoms tagged 0 stayed where the potentials put them, and those tagged 2 moved as one body. A threshold shift is the vacuum step of a blank, which is the same stack with a layer of HfO₂, less this stack's. The learned potential is poor for open 4f shells, so it melted Y in place of Gd, and only the DFT relaxation tells the two apart. There Gd is trivalent, with its 4f electrons held in the core, so their levels are left out of the gap. Our DFT code has no PAW file of Eu, Gd or Yb with 4f in the core, so VASP calculated these cells. The undoped ones are our DFT code's.", "check_against_measurements": "This method missed its check: for six elements, differences between mean shifts were 0.32 V off, where 0.25 was allowed and predicting no change gives 0.44. That supports a large change's direction, and not its size. The other quantities are unchecked. Measured with Gd alone, in other stacks: about −0.35 V from a cap of unknown dose, though +0.11 V without the gate's silicon overlayer (Caraveo-Frescas et al., Applied Physics Letters, 2012). No measured shift was compared for Ge.", "limits": "There is no silicon channel, gate metal or fixed charge, and the layer was put at the interface by hand. The potentials have no explicit long-range electrostatics. PET-MAD's energies favour large dipoles more than r²SCAN's do, so it probably exaggerates differences between layers. The slab's free faces can set its gap. The melt's height is fixed by an assumed volume for each oxide, which the added thickness mostly repeats.", "note": "This is one small glass. Its step scatters from glass to glass by 0.6 to 1.2 V, depending on the layer, so only the mean of many is a prediction. A state's shares are of its weight inside VASP's PAW spheres, and another division would give other shares.", "zero_of_the_shifts": "The blank only adds HfO₂ to HfO₂, which should shift nothing, yet its vacuum step lies 0.26 ± 0.05 V from that of the stack with no layer, for an unknown cause. So the zero of these shifts is unsure by about that much, and those from the blank were mostly more negative than the measured ones.", "threshold_shift_of_all_cells_V": {"mean": -0.28, "standard_error": 0.069, "cells": 125, "mean_from_the_stack_with_no_layer": -0.024}, "r2SCAN": {"vacuum_step_hafnia_less_silica_eV": -2.257, "slab_gap_eV": 3.818, "highest_filled_state_shares": {"Si": 0.0, "O": 0.97, "Hf": 0.0, "Gd": 0.03, "Ge": 0.0}, "lowest_empty_state_shares": {"Si": 0.01, "O": 0.23, "Hf": 0.64, "Gd": 0.08, "Ge": 0.05}, "threshold_shift_V": 0.714, "largest_force_left_eV_per_angstrom": 0.349, "dopants": {"Gd": {"effective_coordination_number": 4.67, "oxygen_bond_angstrom": 2.275, "share_of_its_oxygens_on_Si": 0.45, "share_of_its_oxygens_on_Hf": 0.55}, "Ge": {"effective_coordination_number": 4.11, "oxygen_bond_angstrom": 1.774, "share_of_its_oxygens_on_Si": 0.43, "share_of_its_oxygens_on_Hf": 0.21}}, "Si_O_Si_bridges": 40, "oxygens_on_one_Si": 17, "O_O_bonds": 0}, "structure_from_the_learned_potentials": {"cell_angstrom": [10.5, 10.5, 29.0], "elements": "Si O Si Si Si O O O O Si O O Si O O O O O Si O O Si O O Si Si O Si O Si O O O O Si O O Si O Si O O O Si Si O Si Si Si O Si O O O Si O O O O O O O O Si O O O O O Si O O Hf O Hf O O O O O O Hf O O O Hf Hf O Hf O O Hf Hf Hf O O Hf O Hf O O Hf Hf Hf O Hf O O O Hf O O Hf Hf Hf O O O O O O Hf O O Hf O O O O O O O O O O Hf O O Hf Hf O O O O Gd O O O Ge O O Ge O O O Gd O O O Ge O Ge Gd Gd O O", "tags": "0000100111000100000111001101100111011011100001101100001110011011110010002212121222122121222221112111211221222211221221211221112222211111121111111111111111111111111111", "positions_angstrom": [[8.664, 9.329, 6.361], [10.185, 8.838, 6.3], [7.684, 6.596, 6.214], [7.259, 2.282, 8.64], [8.723, 9.134, 11.09], [2.057, 10.131, 6.282], [5.978, 1.662, 7.846], [1.872, 6.428, 11.705], [10.498, 7.241, 10.106], [2.742, 2.358, 9.282], [9.453, 3.037, 5.367], [3.985, 9.291, 7.757], [4.941, 5.082, 6.387], [9.311, 1.745, 12.042], [10.035, 4.465, 7.616], [1.264, 8.725, 8.346], [8.048, 9.364, 7.881], [1.68, 3.224, 8.413], [7.469, 8.053, 8.68], [3.763, 8.34, 19.224], [3.521, 7.422, 9.772], [4.508, 9.642, 11.989], [6.226, 5.941, 5.871], [8.746, 0.332, 5.75], [5.277, 4.373, 9.315], [2.716, 7.697, 11.16], [8.416, 2.32, 7.524], [7.831, 1.33, 11.627], [4.12, 3.241, 9.524], [5.539, 1.998, 6.3], [4.389, 0.881, 6.03], [9.508, 8.646, 12.453], [1.756, 8.984, 10.878], [7.6, 1.651, 10.049], [3.386, 0.126, 7.071], [2.045, 1.912, 10.642], [0.559, 4.76, 10.098], [2.026, 5.938, 6.234], [7.664, 10.219, 11.534], [3.031, 8.189, 17.574], [7.908, 8.021, 10.237], [6.88, 1.986, 5.377], [7.811, 8.13, 5.613], [4.512, 8.522, 9.058], [0.859, 4.606, 8.53], [6.59, 1.818, 12.615], [8.759, 5.094, 13.306], [1.22, 8.806, 6.724], [0.394, 6.01, 11.084], [5.451, 5.388, 10.581], [9.922, 4.499, 5.987], [8.8, 5.603, 5.592], [1.813, 5.718, 7.835], [5.887, 7.891, 8.54], [9.736, 9.461, 13.836], [9.847, 5.617, 12.203], [2.489, 8.363, 15.842], [4.932, 5.23, 7.991], [3.539, 5.602, 5.769], [9.886, 9.745, 10.098], [4.4, 2.322, 14.549], [0.9, 5.006, 5.471], [4.773, 9.519, 10.386], [0.589, 8.723, 9.783], [5.488, 6.467, 13.396], [8.618, 6.353, 14.338], [4.967, 3.49, 6.076], [1.839, 7.519, 5.981], [10.193, 8.57, 15.138], [8.409, 1.913, 5.953], [7.998, 6.759, 7.828], [3.024, 1.074, 8.315], [6.451, 5.168, 22.107], [7.563, 3.418, 21.817], [4.682, 10.245, 19.461], [10.284, 10.416, 21.619], [5.756, 0.498, 15.262], [7.893, 1.669, 23.631], [1.743, 3.268, 13.721], [5.084, 1.666, 23.583], [10.283, 3.411, 21.615], [3.787, 10.415, 23.206], [8.405, 10.32, 14.161], [2.314, 10.415, 21.814], [7.564, 10.42, 21.817], [1.308, 10.023, 15.834], [1.199, 1.665, 22.096], [6.245, 1.652, 20.034], [1.201, 8.665, 22.099], [2.642, 8.666, 23.628], [2.642, 1.668, 23.622], [9.039, 3.416, 23.204], [1.201, 5.164, 22.097], [0.122, 3.578, 19.49], [4.139, 6.992, 17.109], [9.288, 5.299, 19.513], [6.452, 8.67, 22.105], [3.366, 5.066, 15.196], [0.22, 6.873, 19.423], [6.729, 6.736, 18.192], [5.035, 10.418, 21.623], [5.061, 6.75, 19.423], [4.794, 3.364, 19.325], [9.038, 10.418, 23.206], [7.895, 5.167, 23.633], [9.606, 6.752, 15.97], [10.336, 1.666, 23.575], [5.085, 5.167, 23.581], [2.313, 6.915, 21.815], [6.448, 1.669, 22.106], [6.245, 8.638, 19.94], [9.355, 3.83, 14.098], [3.787, 6.915, 23.207], [3.785, 3.415, 23.206], [0.024, 10.441, 19.383], [10.282, 6.914, 21.615], [5.085, 8.665, 23.578], [0.553, 10.454, 13.852], [2.642, 5.165, 23.627], [6.061, 10.415, 18.017], [8.546, 10.32, 19.103], [9.041, 6.916, 23.207], [7.895, 8.672, 23.632], [0.839, 1.689, 19.928], [7.471, 1.519, 18.416], [3.782, 5.22, 19.131], [5.034, 6.916, 21.622], [10.337, 5.164, 23.572], [5.034, 3.416, 21.623], [2.314, 3.417, 21.81], [10.337, 8.661, 23.575], [1.775, 7.11, 18.04], [0.836, 8.723, 19.991], [6.223, 5.031, 19.994], [3.879, 1.537, 19.1], [2.666, 5.101, 17.24], [8.682, 5.018, 16.718], [7.563, 6.919, 21.822], [7.533, 8.65, 18.276], [7.696, 4.874, 18.416], [2.049, 1.303, 15.801], [1.22, 5.219, 20.032], [1.127, 3.832, 17.771], [9.34, 7.612, 18.041], [3.964, 1.42, 16.651], [5.658, 9.67, 13.12], [3.83, 3.486, 17.398], [6.387, 3.281, 18.032], [3.392, 3.692, 13.989], [6.756, 3.781, 9.017], [8.096, 1.243, 16.513], [7.406, 10.449, 15.566], [0.296, 10.299, 17.472], [0.685, 5.608, 15.95], [3.836, 0.585, 12.472], [0.915, 1.739, 12.379], [4.34, 4.106, 12.591], [3.621, 8.268, 12.407], [8.95, 2.891, 18.601], [5.304, 1.008, 13.529], [3.213, 9.878, 17.553], [5.731, 5.165, 12.297], [4.065, 7.14, 14.709], [10.261, 3.547, 15.917], [7.395, 4.676, 12.523], [7.456, 8.857, 16.314]]}, "structure_after_r2SCAN": {"cell_angstrom": [10.5, 10.5, 29.0], "elements": "Si O Si Si Si O O O O Si O O Si O O O O O Si O O Si O O Si Si O Si O Si O O O O Si O O Si O Si O O O Si Si O Si Si Si O Si O O O Si O O O O O O O O Si O O O O O Si O O Hf O Hf O O O O O O Hf O O O Hf Hf O Hf O O Hf Hf Hf O O Hf O Hf O O Hf Hf Hf O Hf O O O Hf O O Hf Hf Hf O O O O O O Hf O O Hf O O O O O O O O O O Hf O O Hf Hf O O O O Gd O O O Ge O O Ge O O O Gd O O O Ge O Ge Gd Gd O O", "tags": "0000100111000100000111001101100111011011100001101100001110011011110010002212121222122121222221112111211221222211221221211221112222211111121111111111111111111111111111", "positions_angstrom": [[8.664, 9.329, 6.361], [10.185, 8.838, 6.3], [7.684, 6.596, 6.214], [7.259, 2.282, 8.64], [8.751, 9.101, 11.044], [2.057, 10.131, 6.282], [5.978, 1.662, 7.846], [1.869, 6.434, 11.684], [10.523, 7.246, 10.032], [2.761, 2.369, 9.277], [9.453, 3.037, 5.367], [3.985, 9.291, 7.757], [4.941, 5.082, 6.387], [9.34, 1.675, 11.939], [10.035, 4.465, 7.616], [1.264, 8.725, 8.346], [8.048, 9.364, 7.881], [1.68, 3.224, 8.413], [7.469, 8.053, 8.68], [4.296, 8.28, 19.272], [3.524, 7.427, 9.775], [4.594, 9.576, 12.016], [6.226, 5.941, 5.871], [8.746, 0.332, 5.75], [5.3, 4.377, 9.298], [2.726, 7.699, 11.168], [8.416, 2.32, 7.524], [7.86, 1.258, 11.574], [4.141, 3.251, 9.516], [5.539, 1.998, 6.3], [4.389, 0.881, 6.03], [9.634, 8.633, 12.351], [1.76, 8.983, 10.888], [7.58, 1.598, 10.021], [3.386, 0.126, 7.071], [2.1, 1.97, 10.682], [0.593, 4.743, 10.104], [2.026, 5.938, 6.234], [7.659, 10.144, 11.514], [3.565, 8.257, 17.598], [7.929, 7.977, 10.224], [6.88, 1.986, 5.377], [7.811, 8.13, 5.613], [4.512, 8.522, 9.058], [0.859, 4.606, 8.53], [6.692, 1.747, 12.622], [8.941, 4.964, 13.229], [1.22, 8.806, 6.724], [0.415, 6.04, 11.025], [5.555, 5.41, 10.532], [9.922, 4.499, 5.987], [8.8, 5.603, 5.592], [1.813, 5.718, 7.835], [5.887, 7.891, 8.54], [9.922, 9.49, 13.69], [9.811, 5.693, 12.079], [3.014, 8.597, 15.856], [4.932, 5.23, 7.991], [3.539, 5.602, 5.769], [9.876, 9.749, 10.033], [4.645, 2.356, 14.549], [0.9, 5.006, 5.471], [4.835, 9.489, 10.408], [0.603, 8.743, 9.774], [5.829, 6.529, 13.207], [8.794, 6.165, 14.318], [4.967, 3.49, 6.076], [1.839, 7.519, 5.981], [10.456, 8.566, 14.956], [8.409, 1.913, 5.953], [7.998, 6.759, 7.828], [3.024, 1.074, 8.315], [7.026, 5.105, 21.929], [8.138, 3.355, 21.639], [5.244, 10.223, 19.332], [10.859, 10.353, 21.441], [5.978, 0.457, 15.264], [8.469, 1.606, 23.453], [2.076, 3.416, 13.917], [5.66, 1.602, 23.405], [10.858, 3.348, 21.437], [4.362, 10.352, 23.028], [8.548, 10.26, 14.032], [2.89, 10.352, 21.636], [8.14, 10.357, 21.639], [1.559, 9.948, 15.588], [1.775, 1.602, 21.918], [6.8, 1.584, 19.887], [1.776, 8.602, 21.921], [3.218, 8.603, 23.451], [3.217, 1.605, 23.444], [9.614, 3.352, 23.026], [1.776, 5.101, 21.919], [0.684, 3.524, 19.298], [4.717, 7.124, 17.088], [9.855, 5.224, 19.344], [7.027, 8.606, 21.927], [3.904, 5.228, 15.202], [0.741, 6.804, 19.253], [7.31, 6.661, 18.04], [5.61, 10.355, 21.445], [5.64, 6.736, 19.269], [5.374, 3.338, 19.196], [9.614, 10.355, 23.028], [8.471, 5.104, 23.455], [9.936, 6.683, 15.814], [10.912, 1.603, 23.397], [5.661, 5.104, 23.404], [2.888, 6.852, 21.637], [7.024, 1.606, 21.928], [6.828, 8.563, 19.78], [9.828, 3.726, 13.792], [4.363, 6.852, 23.029], [4.36, 3.352, 23.028], [0.548, 10.376, 19.256], [10.857, 6.851, 21.437], [5.66, 8.602, 23.401], [0.695, 10.535, 13.692], [3.217, 5.102, 23.45], [6.651, 10.336, 17.916], [9.101, 10.24, 18.942], [9.616, 6.853, 23.029], [8.47, 8.609, 23.454], [1.399, 1.631, 19.738], [8.014, 1.461, 18.288], [4.375, 5.218, 19.018], [5.609, 6.853, 21.444], [10.912, 5.101, 23.394], [5.609, 3.353, 21.446], [2.889, 3.354, 21.632], [10.912, 8.598, 23.397], [2.34, 7.098, 17.937], [1.336, 8.65, 19.842], [6.793, 4.985, 19.847], [4.433, 1.55, 19.044], [3.278, 5.172, 17.196], [9.228, 4.911, 16.592], [8.138, 6.856, 21.644], [8.048, 8.602, 18.107], [8.254, 4.788, 18.261], [2.203, 1.274, 15.776], [1.768, 5.175, 19.871], [1.685, 3.931, 17.592], [9.85, 7.545, 17.857], [4.194, 1.424, 16.63], [5.654, 9.468, 13.267], [4.344, 3.496, 17.326], [6.94, 3.217, 17.896], [3.761, 3.839, 14.051], [6.782, 3.776, 9.024], [8.51, 1.099, 16.383], [7.644, 10.385, 15.498], [0.861, 10.019, 17.382], [1.085, 5.741, 15.71], [4.033, 0.56, 12.489], [0.864, 2.052, 12.384], [4.545, 4.135, 12.54], [3.652, 8.244, 12.408], [9.488, 2.789, 18.532], [5.439, 0.984, 13.563], [3.856, 9.911, 17.725], [5.956, 5.149, 12.207], [4.841, 7.564, 14.675], [11.003, 3.574, 15.624], [7.534, 4.461, 12.561], [7.707, 8.732, 16.148]]}, "run_times": ["melt and quench of 2 cells with the learned potential PET-MAD, 64 runs (166 atoms): 2,104 to 4,694 s each on 4 vCPUs (AMD EPYC, Intel Xeon).", "r²SCAN relaxation in VASP, 128 runs (166 atoms): 551 to 18,823 s each on 16 vCPUs (AMD EPYC, Intel Xeon).", "HSE06 single point in VASP, 4 runs (166 atoms): 1,430 to 2,333 s each on 16 vCPUs (AMD EPYC, Intel Xeon)."]}